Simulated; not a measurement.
{"formula": "Pd2Pt9Zn", "space_group": "P4/mmm", "property": "relaxed structure and formation energy", "method": {"name": "r²SCAN", "program": "dft", "known_error": "On alloys and other crystals with few anions or none in our tests, it missed measured formation enthalpies by 0.05 eV per atom and volumes by 1.5% on average. Its competing phases and elements may have used any of our builds. Put on one zero, their energies agreed within 0.13 meV per atom in nine of ten, but about one magnetic run in fifty ended in another state."}, "notes": ["A learned potential took the relaxation's first steps, and DFT finished it. No distortion of lower symmetry was looked for, except any that an order of spins or orbitals brings, so the crystal may be unstable against one.", "The values with spin–orbit coupling rest on a further run, with no atom moved. All the others leave it out.", "The hull is built from a list of measured and predicted phases of these elements, in the same method. Most of those were relaxed by a learned potential and then loosely by DFT, which in a few left the potential's cell as it was.", "In our tests the cohesive energies of 22 transition metals missed by 0.4 eV per atom on average, and a compound carries its elements' errors in proportion.", "The states at the Fermi level are averaged over about 0.1 eV.", "A label such as Pt1 counts that element's sites, in the structure's order.", "The formation energy is relative to fcc Pd (ferromagnetic in r²SCAN, unlike the real metal; the moments lower that metal by about 10 meV per Pd atom), fcc Pt and hcp Zn.", "Our list of phases has no other structure of this formula, so none was compared."], "structure": {"cell": {"a": 3.902, "c": 11.837}, "sites": [["Pd", "2g", 0, 0, 0.3326], ["Pt", "1c", 0.5, 0.5, 0], ["Pt", "2e", 0, 0.5, 0.5], ["Pt", "2h", 0.5, 0.5, 0.3302], ["Pt", "4i", 0, 0.5, 0.1625], ["Zn", "1a", 0, 0, 0]], "relaxed_in": "r²SCAN", "before_relaxation": {"source": "a calculated one from the Alexandria database", "space_group": "P4/mmm", "cell": {"a": 3.938, "c": 11.938}, "sites": [["Pd", "2g", 0, 0, 0.3323], ["Pt", "1c", 0.5, 0.5, 0], ["Pt", "2e", 0, 0.5, 0.5], ["Pt", "2h", 0.5, 0.5, 0.3301], ["Pt", "4i", 0, 0.5, 0.1628], ["Zn", "1a", 0, 0, 0]]}}, "values": {"formation_energy_eV_per_atom": -0.155, "energy_above_hull_meV_per_atom": 0, "cohesive_energy_eV_per_atom": 5.22, "band_gap_eV": 0.0, "states_at_fermi_level_per_eV_per_atom": 1.31, "unenhanced_sommerfeld_coefficient_mJ_per_K2_per_mol_of_atoms": 3.09, "density_g_per_cm3": 18.74, "volume_Å3_per_atom": 15.02, "magnetic_order": "none", "formation_energy_with_spin_orbit_eV_per_atom": -0.147, "band_gap_with_spin_orbit_eV": 0.0, "states_at_fermi_level_with_spin_orbit_per_eV_per_atom": 1.28, "dimensions_of_bonding": 3, "is_polar": false, "nearest_neighbours_Å": {"Pt–Pt": 2.74, "Pt–Zn": 2.74, "Pd–Pt": 2.76}, "neighbours": {"Pd": "12 Pt (4 at 2.76, 4 at 2.78 and 4 at 2.80 Å) [cuboctahedron]", "Pt1": "8 Pt at 2.74 Å and 4 Zn at 2.76 Å [cuboctahedron]", "Pt2": "8 Pt (4 at 2.76 and 4 at 2.80 Å) and 4 Pd at 2.78 Å [cuboctahedron]", "Pt3": "4 Pd at 2.76 Å and 8 Pt (4 at 2.78 and 4 at 2.80 Å) [cuboctahedron]", "Pt4": "8 Pt (2 at 2.74, 4 at 2.76 and 2 at 2.78 Å), 2 Zn at 2.74 Å and 2 Pd at 2.80 Å [cuboctahedron]", "Zn": "12 Pt (8 at 2.74 and 4 at 2.76 Å) [cuboctahedron]"}, "shortest_distances_of_other_pairs_Å": {"Pd–Pd": 3.9, "Zn–Zn": 3.9, "Pd–Zn": 3.94}, "lowest_mixture_of_other_formulas": [{"formula": "PdPt3", "space_group": "Cmmm", "share_of_atoms": 0.333, "formation_energy_eV_per_atom": -0.03, "structure_is_from": "Alexandria"}, {"formula": "Pt7Zn", "space_group": "Fm-3m", "share_of_atoms": 0.333, "formation_energy_eV_per_atom": -0.21, "structure_is_by_analogy": true}, {"formula": "Pd2Pt5Zn", "space_group": "I4/mmm", "share_of_atoms": 0.333, "formation_energy_eV_per_atom": -0.222, "structure_is_from": "Alexandria"}], "energy_above_that_mixture_meV_per_atom": -1}, "notes_on_the_results": {"notes": ["The relaxed crystal is itself among the listed phases, one from Alexandria.", "No lower state came from starting with parallel or opposed spins."]}, "run_times": {"relaxation_and_ground_state": ["The learned potential PET-MAD, first guess at the structure, which DFT may not use (12 atoms): 13 s on 4 vCPUs (AMD EPYC).", "r²SCAN single point, 17 runs (12 atoms): from 9 s (196 k-points, light settings) to 42 s (243 k-points, spin-polarised, light settings) on 4 vCPUs, summing to 6.6 min.", "r²SCAN single point, 5 runs (spin-polarised, light settings): from 12 s (12 atoms, 243 k-points) to 27 s (24 atoms, 100 k-points) on 16 vCPUs, summing to 1.7 min.", "r²SCAN relaxation (12 atoms, 196 k-points, 5 steps): 10 s on 16 vCPUs (AMD EPYC).", "r²SCAN single point with band energies (12 atoms, 256 k-points, bands at 126 k-points): 27 s on 16 vCPUs (Intel Xeon).", "r²SCAN single point with density of states (12 atoms, 128 k-points, 1,024-point k-mesh for the density of states): 9 s on 16 vCPUs (AMD EPYC).", "r²SCAN+SOC single point with density of states (12 atoms, 128 k-points, 1,024-point k-mesh for the density of states): 51 s on 16 vCPUs (Intel Xeon).", "Together these used 80 vCPU-minutes."]}}